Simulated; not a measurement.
{"material": "amorphous Si₅₅K₃₀P₁₅ oxide", "nominal_atomic_percent": {"K": 11.43, "O": 61.9, "P": 5.71, "Si": 20.95}, "how_its_cells_were_made": "The learned potential PET-MAD-S 1.6 cooled 6 melts of about 101 atoms (starting temperature 3500 to 4400 K) at 78 to 98 K/ps, with its pressure corrected to DFT's, to 45% of their starting temperature, and then to 300 K in a few ps. VASP, in r²SCAN+rVV10 without spin, then relaxed each glass's atoms and volume at 0 K. Springs kept the hot anions from pairing. So fast a quench leaves more disorder than a real glass has, and the composition may really crystallise or unmix.", "cell": "Number 2 of 6. One cell's values scatter about the glass's.", "atoms_in_the_cell": {"K": 11, "O": 60, "P": 5, "Si": 21}, "structure": {"method": "A learned potential's quench, last relaxed in r²SCAN+rVV10 by our DFT code.", "cubic_cell_side_angstrom": 11.583, "positions_angstrom": {"K": [[5.65, 5.18, 2.16], [0.22, 3.13, 9.45], [0.9, 10.69, 3.47], [5.81, 10.41, 2.08], [11.13, 3.29, 1.64], [8.56, 0.36, 1.54], [9.57, 7.39, 2.84], [8.23, 1.36, 9.64], [0.2, 4.67, 5.17], [1.37, 9.26, 0.09], [6.19, 4.7, 9.18]], "O": [[4.41, 9.24, 7.35], [1.91, 6.81, 11.11], [10.44, 1.72, 11.2], [0.44, 5.64, 2.42], [3.05, 0.06, 9.33], [6.08, 1.34, 1.47], [6.33, 4.02, 4.99], [3.98, 3.45, 4.03], [3.58, 7.32, 8.94], [8.32, 10.71, 6.08], [2.85, 6.25, 1.81], [4.97, 1.27, 10.73], [9.94, 10.69, 11.15], [0.59, 11.53, 10.17], [1.13, 8.65, 5.35], [2.32, 2.61, 2.1], [2.24, 4.44, 0.21], [10.32, 9.52, 4.79], [1.41, 9.67, 8.58], [4.29, 4.0, 6.67], [10.87, 8.63, 9.8], [0.21, 11.55, 1.23], [10.5, 3.63, 7.35], [7.8, 5.64, 3.5], [1.05, 0.69, 7.72], [6.18, 8.38, 5.6], [3.67, 8.51, 4.87], [7.97, 3.24, 7.72], [1.86, 2.86, 6.97], [8.23, 8.4, 7.24], [1.73, 2.18, 4.65], [9.48, 10.46, 8.52], [2.79, 0.34, 6.01], [3.7, 0.84, 3.61], [11.54, 0.89, 5.63], [9.27, 1.83, 6.09], [9.62, 0.32, 4.17], [5.0, 10.7, 5.17], [0.96, 7.06, 8.51], [10.56, 2.61, 4.01], [5.99, 7.23, 7.98], [10.68, 6.9, 5.12], [10.95, 8.67, 7.18], [4.51, 3.13, 0.75], [2.55, 4.92, 8.42], [8.9, 4.19, 5.53], [5.08, 1.72, 5.67], [8.05, 9.96, 3.41], [3.74, 2.62, 8.84], [6.83, 10.91, 11.16], [6.96, 10.43, 8.42], [5.44, 8.95, 9.89], [4.32, 5.84, 11.44], [7.39, 6.09, 6.17], [1.18, 8.11, 2.39], [2.12, 6.48, 4.08], [6.74, 2.99, 11.19], [2.49, 1.98, 11.07], [2.65, 6.74, 6.55], [8.19, 8.9, 10.16]], "P": [[5.71, 2.14, 0.28], [1.5, 6.67, 2.62], [9.14, 3.31, 6.8], [2.88, 5.93, 0.21], [10.29, 1.49, 4.93]], "Si": [[9.62, 9.66, 9.96], [4.81, 9.21, 5.78], [2.9, 3.03, 0.65], [2.9, 2.29, 3.58], [2.36, 7.62, 5.23], [1.49, 11.28, 8.88], [8.96, 10.41, 4.6], [6.99, 7.51, 6.72], [4.15, 0.48, 5.15], [0.25, 8.52, 8.49], [1.49, 1.38, 6.23], [4.97, 3.31, 5.34], [11.09, 8.31, 5.6], [6.81, 9.87, 10.01], [11.13, 0.3, 11.42], [2.43, 6.53, 8.15], [8.26, 10.02, 7.52], [3.1, 3.58, 7.69], [7.63, 5.05, 4.93], [3.56, 1.45, 9.95], [4.85, 8.23, 8.58]]}}, "density": {"method": "The volume that VASP's r²SCAN+rVV10 gave after the learned potential's quench.", "known_error": "It was 4% from the measured density (root mean square) in 45 oxide glasses and dense films.", "g_per_cm3": 2.28}, "thermal_conductivity": {"method": "Calculated by the harmonic theory of Allen and Feldman, in r²SCAN+rVV10 without spin, by our plane-wave PAW DFT code. That relaxed the cell's atoms again at its volume, to 0.003 eV/Å, and found its force constants by perturbation theory, at 500 eV and Γ. They were interpolated to 4×4×4 wavevectors, with the long-ranged forces of the Born charges. A mode's diffusivity sums its couplings to the others by the heat flux, and we gave that sum's delta function a Gaussian's standard deviation of 1.4 meV, which is four spacings of the lower half of the modes. The modes have Bose–Einstein statistics, and the structure is frozen at every temperature. Anharmonicity, the long free paths of sound waves, any electrons' heat and a film's interfaces are left out.", "known_error": "It usually reads low, and it failed its check on films. For about 55 bulk oxide glasses at room temperature, it gave a median 0.8 of the measured value, and 0.65 to 1.1 for eight in ten. About a quarter of those were measured as diffusivities, which we multiplied by our own heat capacities. For 19 oxide and nitride films the median was 0.8 too, but that range was 0.5 to 1.6, and it predicted the changes between one laboratory's films no better than assuming none. In–Zn and In–Ga–Zn oxides read 0.45 to 0.75, and no oxide of Hf or Zr could be checked. Other temperatures are nearly unchecked, and the cold values can be much lower still, as Si₃N₄'s was at 100 K.", "at_300_k_w_per_m_k": 0.571, "along_x_y_and_z_at_300_k_w_per_m_k": [0.567, 0.629, 0.517], "by_temperature_w_per_m_k": {"100 K": 0.33, "150 K": 0.422, "200 K": 0.487, "250 K": 0.534, "300 K": 0.571, "400 K": 0.624, "500 K": 0.658, "600 K": 0.681}}, "dielectric_response": {"method": "Perturbation theory in r²SCAN+rVV10 by our DFT code, on a shifted 2×2×2 mesh, with the ions' part from the harmonic modes at Γ. One soft mode can dominate that part in a cell.", "known_error": "These weren't themselves checked against measurements. In 356 oxide cells both constants were a median 2% above those of a method in VASP, whose static constant erred by about 25% against measured oxides. That one was 1.6 to 1.8 times too high for five of nine films with much La or Zr, and only 0.4 to 0.6 of the four highest measured constants, those of Nb₂O₅, SrTa₂O₆, LaLuO₃ and a bismuth borate.", "electronic_dielectric_constant": 2.16, "static_dielectric_constant": 5.08, "mean_born_charges_e": {"K": 1.17, "O": -1.56, "P": 3.19, "Si": 3.08}}, "run_times": ["r²SCAN+rVV10 relaxation, perturbation theory with a field and Allen–Feldman sums in our DFT code (97 atoms): 445 s on 16 vCPUs (AMD EPYC)."]}